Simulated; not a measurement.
{"formula": "Tl5In3Se8", "space_group": "P-42m", "property": "Bader charges", "method": {"name": "r²SCAN+rVV10, with Bader's analysis of the density", "program": "our DFT code", "known_error": "In our tests on over 100 crystals, our DFT code's and VASP's mean charges of an element differed by 0.01 e in the median, and by about 0.3 e at most, in perchlorates, where our DFT code's match a calculation with all the electrons."}, "notes": ["Sites are numbered by element in the order of the structure's list, and are given only where an element's atoms differ by 0.05 e or more.", "A Bader charge is not an oxidation state: in a salt it's usually smaller, and in an alloy it also counts how the atoms share the space.", "Our own script averages the atoms' charges, and gives any maximum of the density on a bond between two like atoms of a non-metal or metalloid to those atoms.", "The values leave out spin–orbit coupling.", "The remaining notes are on the crystal's structure and ground state.", "Without spin–orbit coupling, a narrow gap in r²SCAN+rVV10 of a compound of Sb, Te, Hg or Tl can be too wide as well as too narrow."], "structure": {"cell": {"a": 8.052, "c": 6.901}, "sites": [["Tl", "1a", 0, 0, 0], ["Tl", "2e", 0.5, 0, 0], ["Tl", "2f", 0.5, 0, 0.5], ["In", "1b", 0.5, 0.5, 0.5], ["In", "1c", 0, 0, 0.5], ["In", "1d", 0.5, 0.5, 0], ["Se", "4n", 0.177, 0.177, 0.2578], ["Se", "4n", 0.3266, 0.3266, 0.7503]], "relaxed_in": "r²SCAN+rVV10", "starting_structure": "a calculated one from the Materials Project"}, "values": {"mean_charges_e": {"Tl": 0.6, "In": 1.12, "Se": -0.8}, "charges_of_unlike_sites_e": {"Tl1": 0.73, "Tl2": 0.58, "Tl3": 0.57, "Se1": -0.75, "Se2": -0.85}, "mean_basin_volumes_Å3": {"Tl": 27.0, "In": 19.4, "Se": 31.8}}, "ground_state": {"method": "r²SCAN+rVV10", "program": "our DFT code", "energy_above_hull_meV_per_atom": 1, "magnetic_order": "none"}, "run_times": {"this_property": ["Our DFT code, r²SCAN+rVV10 single point with Bader charges (16 atoms, 96 k-points): 73 s on 4 vCPUs (Intel Xeon)."]}}